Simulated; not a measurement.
{"material": "amorphous SiO₂/largely crystalline HfO₂ with an oxide layer of 75% V and 25% Be", "family": "dipole layers between amorphous silica and largely crystalline hafnia", "design": {"dopant": "Be", "codopant": "V", "share": 75}, "added_cations_1e14_per_cm2": {"Be": 1.81, "V": 5.44}, "method": "Learned potentials made this structure. NEP89 quenched the two films, and PET-MAD relaxed them, and then, with every mass set to 25 u, melted the middle of the stack at 5000 K, held it at 3200 K for 4.5 ps, cooled it to 1400 K in 9 ps and then to 100 K, and relaxed it. r²SCAN at 500 eV (PAW, Γ point, dipole correction) then relaxed it for up to 12 steps, towards 0.12 eV/Å. Atoms tagged 0 stayed where the potentials put them, and those tagged 2 moved as one body. The undoped stacks' and crystalline oxides' values were calculated beforehand in the DFT code, with the same PAW files. A threshold shift is the vacuum step of a blank, which is the same stack with a layer of HfO₂, less this stack's.", "check_against_measurements": "This method missed its check: for six elements, differences between mean shifts were 0.32 V off, where 0.25 was allowed and predicting no change gives 0.44. That supports a large change's direction, and not its size. The other quantities are unchecked. No measured shift was compared for Be. No measured shift was compared for V.", "limits": "There is no silicon channel, gate metal or fixed charge, and the layer was put at the interface by hand. The potentials have no explicit long-range electrostatics. PET-MAD's energies favour large dipoles more than r²SCAN's do, so it probably exaggerates differences between layers. The slab's free faces can set its gap. The melt's height is fixed by an assumed volume for each oxide, which the added thickness mostly repeats.", "note": "This is one small glass. Its step scatters from glass to glass by 0.6 to 1.2 V, depending on the layer, so only the mean of many is a prediction. A state's shares are as the DFT code divides it among the atoms, and another division would give other shares.", "zero_of_the_shifts": "The blank only adds HfO₂ to HfO₂, which should shift nothing, yet its vacuum step lies 0.26 ± 0.05 V from that of the stack with no layer, for an unknown cause. So the zero of these shifts is unsure by about that much, and those from the blank were mostly more negative than the measured ones.", "threshold_shift_of_all_cells_V": {"mean": 0.0, "standard_error": 0.072, "cells": 127, "mean_from_the_stack_with_no_layer": 0.265}, "r2SCAN": {"vacuum_step_hafnia_less_silica_eV": -0.859, "slab_gap_eV": 2.12, "highest_filled_state_shares": {"O": 0.94, "Si": 0.03, "Hf": 0.01, "Be": 0.0, "V": 0.02}, "lowest_empty_state_shares": {"O": 0.24, "Si": 0.0, "Hf": 0.03, "Be": 0.0, "V": 0.73}, "threshold_shift_V": -1.527, "largest_force_left_eV_per_angstrom": 0.064, "dopants": {"Be": {"effective_coordination_number": 3.07, "oxygen_bond_angstrom": 1.566, "share_of_its_oxygens_on_Si": 0.33, "share_of_its_oxygens_on_Hf": 0.5}, "V": {"effective_coordination_number": 3.94, "oxygen_bond_angstrom": 1.728, "share_of_its_oxygens_on_Si": 0.29, "share_of_its_oxygens_on_Hf": 0.58}}, "Si_O_Si_bridges": 41, "oxygens_on_one_Si": 14, "O_O_bonds": 0}, "structure_from_the_learned_potentials": {"cell_angstrom": [10.5, 10.5, 29.0], "elements": "O Si Si Si O O O Si O O O Si Si O Si O Si Si Si O Si O O Si O O O Si Si O O O O O Si O O Si O O Si O O O O Si O O Si O O O O Si O Si O O O Si Si O O Si O O O O O O O O Hf O O Hf O O O O Hf O O Hf Hf O Hf O O O Hf O Hf O O O O O Hf O Hf O O O Hf O O Hf O O Hf Hf O O Hf O O O O Hf Hf O O O O Hf O Hf O O Hf O O O Hf O O O Hf O Hf O O Hf O O Be V O O O V O O O V O O V O Be O O O O O V V O", "tags": "1110001111100100011011100101100111000101100000110010101100000111001000012121221112122112221111122121211122121111212222112211112222121122222211211111111111111111111111111", "positions_angstrom": [[5.869, 3.511, 11.309], [5.301, 4.881, 10.646], [6.351, 7.352, 9.021], [1.159, 3.825, 5.807], [6.919, 7.622, 5.822], [6.469, 1.469, 6.044], [10.179, 4.378, 9.859], [0.142, 4.888, 11.351], [1.986, 10.041, 13.109], [7.743, 2.081, 10.475], [7.487, 10.23, 14.661], [8.874, 3.632, 6.132], [10.361, 4.846, 8.307], [6.339, 1.086, 12.483], [3.841, 4.795, 5.61], [1.033, 4.197, 7.393], [7.846, 0.888, 6.721], [8.366, 0.746, 9.813], [4.646, 10.052, 9.793], [4.77, 3.497, 5.211], [9.038, 6.002, 13.548], [9.958, 0.943, 9.815], [2.339, 5.427, 13.56], [8.081, 8.376, 6.706], [1.217, 0.791, 8.043], [9.512, 1.472, 19.378], [1.856, 8.238, 7.224], [6.573, 0.944, 14.102], [0.558, 10.434, 9.254], [8.982, 2.022, 6.425], [10.392, 9.069, 8.676], [6.342, 6.056, 10.059], [5.707, 8.71, 9.822], [7.43, 5.714, 13.299], [2.26, 1.358, 6.941], [3.602, 4.779, 7.21], [3.718, 9.927, 8.434], [1.333, 0.471, 14.256], [2.317, 4.683, 5.018], [1.655, 5.524, 10.989], [6.277, 1.939, 11.115], [7.567, 8.204, 8.266], [1.594, 2.268, 5.792], [10.159, 4.002, 5.18], [4.715, 6.122, 5.289], [6.066, 3.047, 6.095], [4.414, 5.707, 11.735], [7.976, 9.961, 10.645], [0.318, 7.854, 7.7], [0.245, 6.421, 8.473], [1.47, 9.923, 10.48], [8.157, 9.908, 6.165], [3.873, 9.843, 11.187], [4.162, 3.597, 8.152], [9.726, 6.083, 12.053], [6.943, 7.28, 13.505], [7.372, 3.883, 5.57], [3.384, 2.216, 7.753], [7.768, 0.681, 8.307], [3.17, 9.232, 7.058], [5.41, 7.195, 6.299], [4.201, 4.246, 9.612], [8.534, 7.569, 14.217], [2.398, 9.442, 11.704], [5.585, 6.609, 7.814], [2.811, 0.039, 6.164], [5.377, 1.001, 10.028], [9.612, 7.793, 6.579], [8.996, 4.578, 7.455], [4.389, 8.449, 6.367], [5.712, 3.369, 7.666], [6.778, 8.113, 12.194], [4.12, 0.034, 23.553], [3.963, 9.057, 19.624], [5.592, 0.035, 22.168], [2.678, 0.114, 19.841], [2.828, 8.791, 23.925], [8.113, 7.033, 21.974], [5.013, 0.915, 14.628], [2.074, 5.253, 20.244], [9.125, 9.269, 15.558], [8.116, 3.534, 21.975], [10.089, 3.793, 18.401], [4.12, 3.534, 23.556], [6.704, 5.287, 22.46], [2.936, 7.325, 15.677], [1.114, 3.774, 14.428], [5.587, 7.035, 22.166], [0.021, 1.784, 23.976], [0.021, 8.786, 23.979], [5.784, 2.049, 18.611], [10.387, 10.419, 14.703], [8.747, 3.294, 19.936], [4.151, 1.512, 19.792], [1.147, 5.361, 16.32], [2.867, 0.035, 21.968], [5.268, 8.783, 23.981], [1.527, 8.773, 20.293], [9.372, 3.534, 23.556], [6.907, 8.742, 20.392], [1.454, 5.289, 22.454], [1.61, 1.812, 20.404], [2.131, 2.867, 18.085], [7.695, 1.78, 17.17], [1.457, 1.786, 22.453], [0.336, 7.038, 22.163], [5.136, 5.963, 16.63], [6.707, 1.784, 22.461], [1.777, 7.325, 18.096], [7.277, 3.738, 18.819], [0.463, 1.988, 17.799], [0.262, 8.715, 18.293], [5.592, 3.535, 22.169], [7.212, 7.024, 18.44], [1.456, 8.787, 22.452], [0.341, 0.036, 22.163], [0.019, 5.286, 23.979], [5.266, 5.286, 23.982], [9.073, 9.766, 17.531], [2.898, 3.379, 19.818], [9.37, 7.035, 23.556], [8.118, 0.028, 21.976], [9.249, 5.563, 20.101], [9.274, 8.41, 19.732], [4.62, 6.688, 19.118], [8.133, 10.391, 19.66], [2.865, 3.537, 21.972], [9.375, 0.032, 23.555], [8.078, 5.287, 23.93], [8.081, 1.787, 23.931], [2.797, 7.123, 19.795], [2.825, 5.291, 23.925], [7.125, 1.729, 20.311], [6.784, 5.664, 20.397], [6.706, 8.785, 22.459], [2.86, 7.044, 21.97], [0.34, 3.537, 22.164], [2.828, 1.788, 23.925], [4.117, 7.037, 23.554], [5.269, 1.784, 23.982], [5.668, 8.542, 18.762], [4.722, 3.882, 19.196], [8.078, 8.784, 23.932], [5.954, 5.269, 18.404], [9.671, 6.285, 17.634], [8.301, 4.438, 16.346], [6.951, 9.038, 11.089], [10.053, 4.918, 16.891], [3.131, 3.032, 15.249], [1.268, 1.944, 13.712], [5.608, 7.443, 14.372], [8.198, 6.84, 20.02], [9.931, 5.188, 14.584], [0.162, 2.863, 16.035], [2.353, 0.435, 15.559], [4.6, 7.336, 15.842], [2.472, 7.84, 12.003], [0.257, 8.162, 16.285], [7.309, 3.054, 16.193], [5.798, 3.499, 16.875], [1.535, 7.007, 16.485], [6.443, 10.461, 18.582], [7.177, 2.404, 14.558], [1.256, 0.016, 18.291], [0.362, 3.824, 12.487], [5.08, 8.647, 16.819], [2.762, 6.133, 12.138], [3.739, 1.53, 15.669], [4.388, 1.356, 17.206]]}, "structure_after_r2SCAN": {"cell_angstrom": [10.5, 10.5, 29.0], "elements": "O Si Si Si O O O Si O O O Si Si O Si O Si Si Si O Si O O Si O O O Si Si O O O O O Si O O Si O O Si O O O O Si O O Si O O O O Si O Si O O O Si Si O O Si O O O O O O O O Hf O O Hf O O O O Hf O O Hf Hf O Hf O O O Hf O Hf O O O O O Hf O Hf O O O Hf O O Hf O O Hf Hf O O Hf O O O O Hf Hf O O O O Hf O Hf O O Hf O O O Hf O O O Hf O Hf O O Hf O O Be V O O O V O O O V O O V O Be O O O O O V V O", "tags": "1110001111100100011011100101100111000101100000110010101100000111001000012121221112122112221111122121211122121111212222112211112222121122222211211111111111111111111111111", "positions_angstrom": [[5.849, 3.526, 11.278], [5.27, 4.896, 10.64], [6.34, 7.367, 9.017], [1.159, 3.825, 5.807], [6.919, 7.622, 5.822], [6.469, 1.469, 6.044], [10.109, 4.378, 9.838], [0.025, 4.929, 11.322], [1.915, 10.019, 13.056], [7.721, 2.086, 10.467], [7.247, 10.284, 14.56], [8.874, 3.632, 6.132], [10.361, 4.846, 8.307], [6.198, 1.06, 12.382], [3.841, 4.795, 5.61], [1.033, 4.197, 7.393], [7.846, 0.888, 6.721], [8.362, 0.758, 9.813], [4.632, 10.078, 9.778], [4.77, 3.497, 5.211], [8.876, 6.067, 13.456], [9.953, 0.955, 9.81], [2.212, 5.456, 13.507], [8.081, 8.376, 6.706], [1.217, 0.791, 8.043], [9.206, 1.622, 19.23], [1.856, 8.238, 7.224], [6.347, 0.999, 14.007], [0.546, 10.441, 9.244], [8.982, 2.022, 6.425], [10.392, 9.069, 8.676], [6.305, 6.079, 10.064], [5.694, 8.748, 9.768], [7.28, 5.742, 13.178], [2.26, 1.358, 6.941], [3.602, 4.779, 7.21], [3.718, 9.927, 8.434], [1.174, 0.505, 14.103], [2.317, 4.683, 5.018], [1.563, 5.52, 10.966], [6.231, 1.958, 11.05], [7.567, 8.204, 8.266], [1.594, 2.268, 5.792], [10.159, 4.002, 5.18], [4.715, 6.122, 5.289], [6.066, 3.047, 6.095], [4.347, 5.677, 11.733], [7.976, 9.973, 10.644], [0.318, 7.854, 7.7], [0.245, 6.421, 8.473], [1.487, 9.936, 10.44], [8.157, 9.908, 6.165], [3.878, 9.867, 11.182], [4.162, 3.597, 8.152], [9.61, 6.149, 11.977], [6.767, 7.297, 13.401], [7.372, 3.883, 5.57], [3.384, 2.216, 7.753], [7.768, 0.681, 8.307], [3.17, 9.232, 7.058], [5.41, 7.195, 6.299], [4.174, 4.257, 9.604], [8.339, 7.614, 14.116], [2.395, 9.445, 11.667], [5.585, 6.609, 7.814], [2.811, 0.039, 6.164], [5.344, 1.039, 9.946], [9.612, 7.793, 6.579], [8.996, 4.578, 7.455], [4.389, 8.449, 6.367], [5.712, 3.369, 7.666], [6.653, 8.133, 12.091], [3.795, 0.19, 23.347], [3.657, 9.213, 19.425], [5.267, 0.192, 21.962], [2.388, 0.276, 19.65], [2.502, 8.948, 23.719], [7.787, 7.19, 21.768], [4.779, 1.0, 14.501], [1.764, 5.408, 20.041], [8.934, 9.379, 15.379], [7.79, 3.691, 21.769], [9.776, 3.933, 18.191], [3.795, 3.691, 23.35], [6.379, 5.444, 22.254], [2.654, 7.448, 15.445], [0.944, 3.774, 14.361], [5.262, 7.192, 21.96], [-0.304, 1.941, 23.77], [-0.305, 8.942, 23.773], [5.486, 2.201, 18.446], [10.186, 10.496, 14.448], [8.439, 3.469, 19.738], [3.849, 1.68, 19.636], [0.921, 5.456, 16.219], [2.542, 0.192, 21.762], [4.943, 8.94, 23.775], [1.21, 8.924, 20.085], [9.047, 3.691, 23.35], [6.602, 8.866, 20.184], [1.128, 5.446, 22.248], [1.287, 1.97, 20.19], [1.837, 3.0, 17.891], [7.416, 1.917, 17.052], [1.132, 1.943, 22.247], [0.011, 7.194, 21.957], [4.785, 6.061, 16.45], [6.382, 1.941, 22.255], [1.516, 7.47, 17.902], [6.972, 3.903, 18.621], [0.163, 2.107, 17.667], [0.0, 8.853, 18.123], [5.267, 3.692, 21.963], [6.904, 7.173, 18.226], [1.131, 8.944, 22.246], [0.016, 0.193, 21.956], [-0.306, 5.443, 23.773], [4.94, 5.442, 23.776], [8.858, 9.932, 17.326], [2.592, 3.54, 19.616], [9.045, 7.192, 23.35], [7.793, 0.185, 21.77], [8.927, 5.715, 19.892], [8.963, 8.551, 19.523], [4.318, 6.842, 18.928], [7.838, 10.55, 19.472], [2.54, 3.694, 21.766], [9.05, 0.189, 23.349], [7.753, 5.444, 23.724], [7.756, 1.944, 23.725], [2.507, 7.27, 19.606], [2.5, 5.447, 23.719], [6.817, 1.887, 20.11], [6.458, 5.828, 20.19], [6.38, 8.942, 22.253], [2.535, 7.201, 21.764], [0.014, 3.694, 21.958], [2.503, 1.944, 23.718], [3.792, 7.193, 23.348], [4.944, 1.941, 23.776], [5.354, 8.702, 18.565], [4.419, 4.027, 18.999], [7.753, 8.941, 23.726], [5.639, 5.416, 18.216], [9.366, 6.448, 17.4], [8.027, 4.546, 16.147], [6.907, 9.086, 11.044], [9.779, 5.076, 16.692], [2.897, 3.114, 15.184], [1.213, 1.978, 13.545], [5.401, 7.46, 14.213], [7.875, 6.998, 19.809], [9.759, 5.271, 14.509], [-0.099, 2.881, 15.852], [2.131, 0.479, 15.456], [4.316, 7.441, 15.638], [2.451, 7.835, 11.912], [0.03, 8.28, 16.1], [7.034, 3.167, 16.037], [5.5, 3.59, 16.675], [1.282, 7.136, 16.311], [6.161, 10.595, 18.401], [6.95, 2.468, 14.42], [0.98, 0.16, 18.108], [0.168, 3.862, 12.458], [4.802, 8.748, 16.608], [2.689, 6.125, 12.095], [3.494, 1.591, 15.551], [4.111, 1.404, 17.092]]}, "run_times": ["melt and quench of 2 cells with the learned potential PET-MAD, 64 runs (169 atoms): 3,076 to 5,686 s each on 4 vCPUs (AMD EPYC, Intel Xeon).", "r²SCAN relaxation, 127 runs (169 atoms): 107 to 1,197 s each on 16 vCPUs (AMD EPYC, Intel Xeon).", "HSE06 single point, 4 runs (169 atoms): 589 to 665 s each on 16 vCPUs (AMD EPYC)."]}